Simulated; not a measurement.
{"material": "amorphous Si₀.₈Pr₀.₂O₁.₉ on GaN", "family": "amorphous insulators on GaN and silicon carbide", "design": {"channel": "GaN", "host": "Si", "guest": "Pr", "share": 0.2, "nitrogen": 0}, "what": "one periodic stack of amorphous Si₀.₈Pr₀.₂O₁.₉ and GaN(0001), with two interfaces", "formula": "Ga120Pr8H18N120O85Si32", "method": "Quenched from the melt with the learned potential PET-MAD, and partly relaxed in r²SCAN (our DFT code) with the channel's inner planes held. The barriers use this stack's line-up, HSE06 edges for the channel, and dielectric-dependent PBE0 edges for the vibrating glass. The channel is two mirrored halves, whose backs are capped with hydrogen and face each other across a gap.", "check_against_measurements": {"summary": "Barriers for holes were compared with 18 photoemission values from three groups, mostly of simple oxides on GaN. A change of insulator within one group's values was 0.63 eV off, against 1.03 eV for predicting no change, but among the metal oxides alone it was hardly better than predicting no change. Barriers for electrons failed the same check (1.6 eV off, no better than no change), and oxynitrides, the interface's own dipole and the other properties are unchecked.", "properties": {"barrier for holes": {"bar": "missed, with an error in a change of 0.63 eV, where 0.5 was allowed and predicting no change gives 1.03", "least_change_taken_as_resolved": "0.65 eV"}}, "failed": {"barrier for electrons": "an error in a change of 1.63 eV, against a bar of 0.50 and 1.60 for predicting no change"}}, "known_limit": "Against 12 measured cases on GaN and SiC, ten of this method's conduction edges were within about 0.8 eV, as often high as low. MgO's was about 3 eV too low, and that of an oxide of Al and Ti 1.5 eV too high. So a change in the barrier for electrons between insulators was no better than predicting none. Where our DFT code holds a lanthanide's 4f shell in the core, it uses pslibrary's PAW files with an added f projector. That projector was set by agreement with VASP, so a repeat in VASP isn't wholly independent.", "caveats": ["The learned potential treated Pr as La. DFT has Pr with its 4f shell in the core, so the edges leave out any 4f levels.", "By our own rule, a cell is partly crystallised if its cations' strongest Bragg peak is over half a perfect crystal's. Glassy ones have 0.15 to 0.4 of it, and some lie between.", "The hybrid's gaps of these glasses can miss those of real films by about 2 eV either way. Silica's is 9.9 eV against a measured 8.9 (Afanas'ev and Stesmans, 2000), and MgO's barriers on GaN are 2.3 eV for holes and 0.1 for electrons, against a measured 1.2 and 2.8 (Supardan and colleagues, 2019)."], "against_photoemission": "This very pair wasn't compared. In the check's SiO₂ on GaN, the barrier for holes is within 0.1 eV of the median of 2 series of measurements (whose values span 1.2 eV). This design may miss by another amount.", "quench_ps": 13.8, "partly_crystallised": false, "strongest_bragg_peak_of_the_cations": 0.171, "barriers_ev": {"electrons": 2.6, "holes": 2.314}, "r2scan_gap_at_one_k_point_ev": 1.376, "largest_force_left_ev_angstrom": 0.112, "structure_from_learned_potential": {"lattice_angstrom": [[9.567, 5.524, 0.0], [-9.567, 5.524, 0.0], [0.0, 0.0, 46.906]], "sites_fractional": [["Ga", 0.0042, 0.5058, 0.5957], ["Ga", 0.1678, 0.8328, 0.5974], ["Ga", 0.0053, 0.0029, 0.5988], ["Ga", 0.168, 0.3381, 0.597], ["Ga", 0.3389, 0.6688, 0.5962], ["Ga", 0.3356, 0.1749, 0.5973], ["Ga", 0.5038, 0.5024, 0.6003], ["Ga", 0.6697, 0.8353, 0.5999], ["Ga", 0.5017, 0.0035, 0.5973], ["Ga", 0.6692, 0.3338, 0.6022], ["Ga", 0.837, 0.6751, 0.6012], ["Ga", 0.8341, 0.1671, 0.5954], ["N", 0.172, 0.67, 0.5828], ["N", 0.3344, 0.0039, 0.5857], ["N", 0.1678, 0.1703, 0.5835], ["N", 0.3366, 0.5015, 0.5842], ["N", 0.5046, 0.8372, 0.5845], ["N", 0.5063, 0.3373, 0.5854], ["N", 0.669, 0.6709, 0.5855], ["N", 0.8369, 0.9992, 0.585], ["N", 0.6676, 0.1698, 0.5838], ["N", 0.834, 0.5044, 0.5864], ["N", 0.0057, 0.8383, 0.5844], ["N", 1.0, 0.3359, 0.5839], ["Ga", 0.1675, 0.6673, 0.5419], ["Ga", 0.3333, 0.0005, 0.5431], ["Ga", 0.1664, 0.1665, 0.5425], ["Ga", 0.3344, 0.4999, 0.5428], ["Ga", 0.5014, 0.8341, 0.5428], ["Ga", 0.5018, 0.3346, 0.5436], ["Ga", 0.6671, 0.6673, 0.5438], ["Ga", 0.8337, 0.9987, 0.543], ["Ga", 0.6665, 0.168, 0.5427], ["Ga", 0.832, 0.5005, 0.5439], ["Ga", 0.0001, 0.8336, 0.5431], ["Ga", 0.0003, 0.3336, 0.5422], ["N", 0.0, 0.5, 0.5292], ["N", 0.1667, 0.8333, 0.5292], ["N", 0.0, 0.0, 0.5292], ["N", 0.1667, 0.3333, 0.5292], ["N", 0.3333, 0.6667, 0.5292], ["N", 0.3333, 0.1667, 0.5292], ["N", 0.5, 0.5, 0.5292], ["N", 0.6667, 0.8333, 0.5292], ["N", 0.5, 0.0, 0.5292], ["N", 0.6667, 0.3333, 0.5292], ["N", 0.8333, 0.6667, 0.5292], ["N", 0.8333, 0.1667, 0.5292], ["Ga", 0.0, 0.5, 0.4874], ["Ga", 0.1667, 0.8333, 0.4874], ["Ga", 0.0, 0.0, 0.4874], ["Ga", 0.1667, 0.3333, 0.4874], ["Ga", 0.3333, 0.6667, 0.4874], ["Ga", 0.3333, 0.1667, 0.4874], ["Ga", 0.5, 0.5, 0.4874], ["Ga", 0.6667, 0.8333, 0.4874], ["Ga", 0.5, 0.0, 0.4874], ["Ga", 0.6667, 0.3333, 0.4874], ["Ga", 0.8333, 0.6667, 0.4874], ["Ga", 0.8333, 0.1667, 0.4874], ["N", 0.1667, 0.6667, 0.4738], ["N", 0.3333, 1.0, 0.4738], ["N", 0.1667, 0.1667, 0.4738], ["N", 0.3333, 0.5, 0.4738], ["N", 0.5, 0.8333, 0.4738], ["N", 0.5, 0.3333, 0.4738], ["N", 0.6667, 0.6667, 0.4738], ["N", 0.8333, 1.0, 0.4738], ["N", 0.6667, 0.1667, 0.4738], ["N", 0.8333, 0.5, 0.4738], ["N", 0.0, 0.8333, 0.4738], ["N", 1.0, 0.3333, 0.4738], ["Ga", 0.1667, 0.6667, 0.4321], ["Ga", 0.3333, 1.0, 0.4321], ["Ga", 0.1667, 0.1667, 0.4321], ["Ga", 0.3333, 0.5, 0.4321], ["Ga", 0.5, 0.8333, 0.4321], ["Ga", 0.5, 0.3333, 0.4321], ["Ga", 0.6667, 0.6667, 0.4321], ["Ga", 0.8333, 1.0, 0.4321], ["Ga", 0.6667, 0.1667, 0.4321], ["Ga", 0.8333, 0.5, 0.4321], ["Ga", 0.0, 0.8333, 0.4321], ["Ga", 1.0, 0.3333, 0.4321], ["N", 0.0, 0.5, 0.4184], ["N", 0.1667, 0.8333, 0.4184], ["N", 0.0, 0.0, 0.4184], ["N", 0.1667, 0.3333, 0.4184], ["N", 0.3333, 0.6667, 0.4184], ["N", 0.3333, 0.1667, 0.4184], ["N", 0.5, 0.5, 0.4184], ["N", 0.6667, 0.8333, 0.4184], ["N", 0.5, 0.0, 0.4184], ["N", 0.6667, 0.3333, 0.4184], ["N", 0.8333, 0.6667, 0.4184], ["N", 0.8333, 0.1667, 0.4184], ["Ga", 0.0, 0.5, 0.3767], ["Ga", 0.1667, 0.8333, 0.3767], ["Ga", 0.0, 0.0, 0.3767], ["Ga", 0.1667, 0.3333, 0.3767], ["Ga", 0.3333, 0.6667, 0.3767], ["Ga", 0.3333, 0.1667, 0.3767], ["Ga", 0.5, 0.5, 0.3767], ["Ga", 0.6667, 0.8333, 0.3767], ["Ga", 0.5, 0.0, 0.3767], ["Ga", 0.6667, 0.3333, 0.3767], ["Ga", 0.8333, 0.6667, 0.3767], ["Ga", 0.8333, 0.1667, 0.3767], ["N", 0.1667, 0.6667, 0.363], ["N", 0.3333, 1.0, 0.363], ["N", 0.1667, 0.1667, 0.363], ["N", 0.3333, 0.5, 0.363], ["N", 0.5, 0.8333, 0.363], ["N", 0.5, 0.3333, 0.363], ["N", 0.6667, 0.6667, 0.363], ["N", 0.8333, 1.0, 0.363], ["N", 0.6667, 0.1667, 0.363], ["N", 0.8333, 0.5, 0.363], ["N", 0.0, 0.8333, 0.363], ["N", 1.0, 0.3333, 0.363], ["H", 0.3333, 1.0, 0.3413], ["H", 0.1667, 0.1667, 0.3413], ["H", 0.3333, 0.5, 0.3413], ["H", 0.5, 0.8333, 0.3413], ["H", 0.6667, 0.6667, 0.3413], ["H", 0.6667, 0.1667, 0.3413], ["H", 0.8333, 0.5, 0.3413], ["H", 0.0, 0.8333, 0.3413], ["H", 1.0, 0.3333, 0.3413], ["Ga", 0.9999, 0.5051, 0.0011], ["Ga", 0.1568, 0.8286, 0.0001], ["Ga", 0.9984, 0.9962, 0.9989], ["Ga", 0.1624, 0.3334, 0.9998], ["Ga", 0.3291, 0.6694, 0.0003], ["Ga", 0.3327, 0.1676, 0.0008], ["Ga", 0.4978, 0.4997, 0.9982], ["Ga", 0.6639, 0.8278, 0.0017], ["Ga", 0.505, 0.9995, 0.0021], ["Ga", 0.6611, 0.3298, 0.0029], ["Ga", 0.822, 0.6609, 0.9983], ["Ga", 0.8358, 0.1701, 0.004], ["N", 0.164, 0.6686, 0.0149], ["N", 0.333, 0.9975, 0.0123], ["N", 0.1635, 0.1668, 0.013], ["N", 0.33, 0.5004, 0.0119], ["N", 0.4982, 0.832, 0.0145], ["N", 0.496, 0.3338, 0.0143], ["N", 0.6603, 0.6617, 0.0148], ["N", 0.8334, 0.0004, 0.0129], ["N", 0.6674, 0.1647, 0.0162], ["N", 0.8296, 0.4983, 0.0133], ["N", 0.9894, 0.8281, 0.0141], ["N", 0.0008, 0.3368, 0.015], ["Ga", 0.1666, 0.6673, 0.0557], ["Ga", 0.3328, 0.9993, 0.055], ["Ga", 0.1658, 0.1666, 0.055], ["Ga", 0.3336, 0.5002, 0.0545], ["Ga", 0.4997, 0.8329, 0.0558], ["Ga", 0.4992, 0.3341, 0.0556], ["Ga", 0.6661, 0.6652, 0.0555], ["Ga", 0.8339, 0.9994, 0.0553], ["Ga", 0.6666, 0.1663, 0.057], ["Ga", 0.8335, 0.5009, 0.0552], ["Ga", 0.9979, 0.8322, 0.0551], ["Ga", 0.0011, 0.3346, 0.0561], ["N", 0.0, 0.5, 0.069], ["N", 0.1667, 0.8333, 0.069], ["N", 0.0, 0.0, 0.069], ["N", 0.1667, 0.3333, 0.069], ["N", 0.3333, 0.6667, 0.069], ["N", 0.3333, 0.1667, 0.069], ["N", 0.5, 0.5, 0.069], ["N", 0.6667, 0.8333, 0.069], ["N", 0.5, 0.0, 0.069], ["N", 0.6667, 0.3333, 0.069], ["N", 0.8333, 0.6667, 0.069], ["N", 0.8333, 0.1667, 0.069], ["Ga", 0.0, 0.5, 0.1107], ["Ga", 0.1667, 0.8333, 0.1107], ["Ga", 0.0, 0.0, 0.1107], ["Ga", 0.1667, 0.3333, 0.1107], ["Ga", 0.3333, 0.6667, 0.1107], ["Ga", 0.3333, 0.1667, 0.1107], ["Ga", 0.5, 0.5, 0.1107], ["Ga", 0.6667, 0.8333, 0.1107], ["Ga", 0.5, 0.0, 0.1107], ["Ga", 0.6667, 0.3333, 0.1107], ["Ga", 0.8333, 0.6667, 0.1107], ["Ga", 0.8333, 0.1667, 0.1107], ["N", 0.1667, 0.6667, 0.1244], ["N", 0.3333, 1.0, 0.1244], ["N", 0.1667, 0.1667, 0.1244], ["N", 0.3333, 0.5, 0.1244], ["N", 0.5, 0.8333, 0.1244], ["N", 0.5, 0.3333, 0.1244], ["N", 0.6667, 0.6667, 0.1244], ["N", 0.8333, 1.0, 0.1244], ["N", 0.6667, 0.1667, 0.1244], ["N", 0.8333, 0.5, 0.1244], ["N", 0.0, 0.8333, 0.1244], ["N", 1.0, 0.3333, 0.1244], ["Ga", 0.1667, 0.6667, 0.1661], ["Ga", 0.3333, 1.0, 0.1661], ["Ga", 0.1667, 0.1667, 0.1661], ["Ga", 0.3333, 0.5, 0.1661], ["Ga", 0.5, 0.8333, 0.1661], ["Ga", 0.5, 0.3333, 0.1661], ["Ga", 0.6667, 0.6667, 0.1661], ["Ga", 0.8333, 1.0, 0.1661], ["Ga", 0.6667, 0.1667, 0.1661], ["Ga", 0.8333, 0.5, 0.1661], ["Ga", 0.0, 0.8333, 0.1661], ["Ga", 1.0, 0.3333, 0.1661], ["N", 0.0, 0.5, 0.1798], ["N", 0.1667, 0.8333, 0.1798], ["N", 0.0, 0.0, 0.1798], ["N", 0.1667, 0.3333, 0.1798], ["N", 0.3333, 0.6667, 0.1798], ["N", 0.3333, 0.1667, 0.1798], ["N", 0.5, 0.5, 0.1798], ["N", 0.6667, 0.8333, 0.1798], ["N", 0.5, 0.0, 0.1798], ["N", 0.6667, 0.3333, 0.1798], ["N", 0.8333, 0.6667, 0.1798], ["N", 0.8333, 0.1667, 0.1798], ["Ga", 0.0, 0.5, 0.2215], ["Ga", 0.1667, 0.8333, 0.2215], ["Ga", 0.0, 0.0, 0.2215], ["Ga", 0.1667, 0.3333, 0.2215], ["Ga", 0.3333, 0.6667, 0.2215], ["Ga", 0.3333, 0.1667, 0.2215], ["Ga", 0.5, 0.5, 0.2215], ["Ga", 0.6667, 0.8333, 0.2215], ["Ga", 0.5, 0.0, 0.2215], ["Ga", 0.6667, 0.3333, 0.2215], ["Ga", 0.8333, 0.6667, 0.2215], ["Ga", 0.8333, 0.1667, 0.2215], ["N", 0.1667, 0.6667, 0.2351], ["N", 0.3333, 1.0, 0.2351], ["N", 0.1667, 0.1667, 0.2351], ["N", 0.3333, 0.5, 0.2351], ["N", 0.5, 0.8333, 0.2351], ["N", 0.5, 0.3333, 0.2351], ["N", 0.6667, 0.6667, 0.2351], ["N", 0.8333, 1.0, 0.2351], ["N", 0.6667, 0.1667, 0.2351], ["N", 0.8333, 0.5, 0.2351], ["N", 0.0, 0.8333, 0.2351], ["N", 1.0, 0.3333, 0.2351], ["H", 0.3333, 1.0, 0.2569], ["H", 0.1667, 0.1667, 0.2569], ["H", 0.3333, 0.5, 0.2569], ["H", 0.5, 0.8333, 0.2569], ["H", 0.6667, 0.6667, 0.2569], ["H", 0.6667, 0.1667, 0.2569], ["H", 0.8333, 0.5, 0.2569], ["H", 0.0, 0.8333, 0.2569], ["H", 1.0, 0.3333, 0.2569], ["Si", 0.184, 0.6639, 0.647], ["O", 0.7751, 0.987, 0.9212], ["Si", 0.9298, 0.5943, 0.8541], ["O", 0.6223, 0.2987, 0.7687], ["Si", 0.7497, 0.5384, 0.7049], ["O", 0.3175, 0.7613, 0.7306], ["O", 0.0218, 0.3109, 0.6992], ["Pr", 0.6982, 0.7546, 0.745], ["O", 0.6252, 0.0188, 0.9635], ["O", 0.2029, 0.3087, 0.836], ["O", 0.9705, 0.0774, 0.8241], ["O", 0.1904, 0.1095, 0.7756], ["Si", 0.6307, 0.5444, 0.9399], ["Si", 0.69, 0.1795, 0.9512], ["Si", 0.9768, 0.745, 0.7391], ["Si", 0.4081, 0.7095, 0.8415], ["Si", 0.5929, 0.2781, 0.9071], ["O", 0.4103, 0.1418, 0.8051], ["Si", 0.634, 0.422, 0.8531], ["O", 0.3186, 0.7027, 0.9629], ["O", 0.0927, 0.7643, 0.7158], ["O", 0.4267, 0.1746, 0.9128], ["O", 0.006, 0.9847, 0.96], ["O", 0.1841, 0.2053, 0.683], ["O", 0.18, 0.9905, 0.9226], ["O", 0.2561, 0.989, 0.6803], ["O", 0.5217, 0.0108, 0.6372], ["O", 0.676, 0.198, 0.9177], ["O", 0.1564, 0.5318, 0.8803], ["O", 0.1585, 0.2713, 0.7375], ["O", 0.099, 0.8021, 0.9631], ["O", 0.6167, 0.2966, 0.8736], ["Si", 0.8422, 0.9239, 0.8161], ["O", 0.8518, 0.2345, 0.9621], ["Si", 0.0146, 0.7828, 0.8013], ["O", 0.6819, 0.0755, 0.6807], ["O", 0.4782, 0.6709, 0.8682], ["O", 0.3234, 0.5743, 0.8211], ["Si", 0.6664, 0.0178, 0.6473], ["O", 0.5147, 0.4585, 0.8611], ["Pr", 0.4933, 0.641, 0.6717], ["O", 0.865, 0.7347, 0.6374], ["O", 0.501, 0.8379, 0.9227], ["Si", 0.1738, 0.3249, 0.7024], ["O", 0.3123, 0.4723, 0.6996], ["O", 0.3131, 0.3819, 0.7847], ["O", 0.0168, 0.5022, 0.9622], ["O", 0.5179, 0.8481, 0.824], ["O", 0.3425, 0.4318, 0.9014], ["O", 0.858, 0.5379, 0.683], ["Si", 0.4811, 0.5442, 0.8855], ["Si", 0.3542, 0.8053, 0.9369], ["O", 0.8117, 0.1454, 0.6348], ["Si", 0.2708, 0.0321, 0.788], ["O", 0.2415, 0.7576, 0.9118], ["O", 0.657, 0.8693, 0.6403], ["O", 0.9056, 0.4427, 0.8643], ["Pr", 0.8791, 0.3525, 0.6658], ["Si", 0.0033, 0.3657, 0.9485], ["O", 0.6486, 0.7978, 0.9635], ["O", 0.036, 0.7396, 0.7701], ["O", 0.9327, 0.8598, 0.7328], ["O", 0.0797, 0.381, 0.7949], ["Si", 0.5985, 0.9551, 0.7982], ["Pr", 0.8274, 0.8634, 0.8894], ["O", 0.0742, 0.5312, 0.7333], ["O", 0.1545, 0.3172, 0.6361], ["O", 0.6121, 0.8509, 0.712], ["Si", 0.3324, 0.0661, 0.9377], ["O", 0.7759, 0.5729, 0.8597], ["Si", 0.5638, 0.3793, 0.7475], ["O", 0.9862, 0.3474, 0.9143], ["Si", 0.0036, 0.3932, 0.8802], ["Pr", 0.0188, 0.8489, 0.6705], ["O", 0.38, 0.9589, 0.9487], ["Si", 0.0601, 0.1833, 0.8496], ["Si", 0.2652, 0.263, 0.7602], ["O", 0.0466, 0.5214, 0.6352], ["O", 0.9701, 0.6491, 0.8217], ["Si", 0.2247, 0.4136, 0.8088], ["O", 0.1182, 0.3238, 0.9597], ["O", 0.3209, 0.1988, 0.6368], ["O", 0.0471, 0.0398, 0.6385], ["O", 0.0574, 0.7077, 0.8735], ["O", 0.5062, 0.5199, 0.6382], ["O", 0.741, 0.9456, 0.793], ["O", 0.763, 0.6168, 0.9612], ["Si", 0.408, 0.9098, 0.7458], ["O", 0.6253, 0.3791, 0.7151], ["O", 0.8356, 0.5935, 0.7359], ["Si", 0.1772, 0.1936, 0.6481], ["O", 0.7752, 0.1091, 0.7352], ["O", 0.9773, 0.2588, 0.8629], ["O", 0.8968, 0.8305, 0.7988], ["O", 0.3273, 0.674, 0.6361], ["O", 0.675, 0.3111, 0.6407], ["O", 0.1648, 0.9148, 0.8106], ["Si", 0.1949, 0.695, 0.8804], ["Si", 0.0405, 0.8765, 0.9421], ["O", 0.4898, 0.4793, 0.9593], ["O", 0.3173, 0.1618, 0.9618], ["O", 0.1652, 0.7939, 0.6367], ["O", 0.6391, 0.3611, 0.822], ["O", 0.0723, 0.1019, 0.8773], ["O", 0.5109, 0.023, 0.7222], ["O", 0.3111, 0.7661, 0.856], ["O", 0.6338, 0.1164, 0.8041], ["O", 0.3969, 0.2705, 0.7437], ["O", 0.3173, 0.9645, 0.7626], ["Pr", 0.4521, 0.1488, 0.6733], ["O", 0.6161, 0.2522, 0.9671], ["Si", 0.5779, 0.2291, 0.8001], ["Si", 0.6443, 0.9039, 0.9412], ["Si", 0.6538, 0.0127, 0.7137], ["O", 0.5889, 0.5257, 0.7587], ["O", 0.1846, 0.6483, 0.6814], ["O", 0.5074, 0.8917, 0.7694], ["Si", 0.167, 0.6671, 0.7152], ["Pr", 0.1923, 0.2296, 0.9191], ["O", 0.9274, 0.7859, 0.919], ["Pr", 0.9622, 0.3184, 0.7515], ["O", 0.6465, 0.4239, 0.9226], ["O", 0.6084, 0.624, 0.9105], ["O", 0.6838, 0.6378, 0.6997], ["O", 0.7621, 0.8423, 0.8436]]}, "structure_after_r2scan": {"lattice_angstrom": [[9.567, 5.524, 0.0], [-9.567, 5.524, 0.0], [0.0, 0.0, 46.906]], "sites_fractional": [["Ga", 0.0042, 0.5035, 0.5957], ["Ga", 0.1667, 0.8301, 0.5976], ["Ga", 0.0062, 0.0005, 0.5991], ["Ga", 0.1686, 0.3357, 0.597], ["Ga", 0.339, 0.6672, 0.5964], ["Ga", 0.3368, 0.1737, 0.5972], ["Ga", 0.5041, 0.5016, 0.5999], ["Ga", 0.6703, 0.834, 0.6001], ["Ga", 0.5016, 0.0021, 0.5972], ["Ga", 0.6696, 0.3328, 0.6023], ["Ga", 0.8365, 0.6744, 0.6013], ["Ga", 0.8344, 0.1658, 0.5956], ["N", 0.1721, 0.6682, 0.5829], ["N", 0.334, 0.0018, 0.5858], ["N", 0.1686, 0.1684, 0.5835], ["N", 0.3359, 0.5002, 0.5842], ["N", 0.5048, 0.836, 0.5846], ["N", 0.5069, 0.3363, 0.5853], ["N", 0.6689, 0.6704, 0.5851], ["N", 0.8379, 0.9983, 0.5853], ["N", 0.6679, 0.1683, 0.5838], ["N", 0.8347, 0.5034, 0.5865], ["N", 0.0065, 0.8372, 0.5842], ["N", 0.0004, 0.3339, 0.584], ["Ga", 0.1676, 0.6672, 0.542], ["Ga", 0.3331, 0.0002, 0.5432], ["Ga", 0.1665, 0.1663, 0.5426], ["Ga", 0.3343, 0.4998, 0.5429], ["Ga", 0.5014, 0.8338, 0.543], ["Ga", 0.502, 0.3346, 0.5436], ["Ga", 0.6672, 0.6674, 0.5438], ["Ga", 0.8339, 0.9985, 0.5433], ["Ga", 0.6665, 0.168, 0.5428], ["Ga", 0.8319, 0.5005, 0.5441], ["Ga", 0.0002, 0.8336, 0.5432], ["Ga", 0.0004, 0.3334, 0.5424], ["N", 0.0, 0.5, 0.5292], ["N", 0.1667, 0.8333, 0.5292], ["N", 0.0, 0.0, 0.5292], ["N", 0.1667, 0.3333, 0.5292], ["N", 0.3333, 0.6667, 0.5292], ["N", 0.3333, 0.1667, 0.5292], ["N", 0.5, 0.5, 0.5292], ["N", 0.6667, 0.8333, 0.5292], ["N", 0.5, 0.0, 0.5292], ["N", 0.6667, 0.3333, 0.5292], ["N", 0.8333, 0.6667, 0.5292], ["N", 0.8333, 0.1667, 0.5292], ["Ga", 0.0, 0.5, 0.4874], ["Ga", 0.1667, 0.8333, 0.4874], ["Ga", 0.0, 0.0, 0.4874], ["Ga", 0.1667, 0.3333, 0.4874], ["Ga", 0.3333, 0.6667, 0.4874], ["Ga", 0.3333, 0.1667, 0.4874], ["Ga", 0.5, 0.5, 0.4874], ["Ga", 0.6667, 0.8333, 0.4874], ["Ga", 0.5, 0.0, 0.4874], ["Ga", 0.6667, 0.3333, 0.4874], ["Ga", 0.8333, 0.6667, 0.4874], ["Ga", 0.8333, 0.1667, 0.4874], ["N", 0.1667, 0.6667, 0.4738], ["N", 0.3333, 1.0, 0.4738], ["N", 0.1667, 0.1667, 0.4738], ["N", 0.3333, 0.5, 0.4738], ["N", 0.5, 0.8333, 0.4738], ["N", 0.5, 0.3333, 0.4738], ["N", 0.6667, 0.6667, 0.4738], ["N", 0.8333, 1.0, 0.4738], ["N", 0.6667, 0.1667, 0.4738], ["N", 0.8333, 0.5, 0.4738], ["N", 0.0, 0.8333, 0.4738], ["N", 1.0, 0.3333, 0.4738], ["Ga", 0.1667, 0.6667, 0.4321], ["Ga", 0.3333, 1.0, 0.4321], ["Ga", 0.1667, 0.1667, 0.4321], ["Ga", 0.3333, 0.5, 0.4321], ["Ga", 0.5, 0.8333, 0.4321], ["Ga", 0.5, 0.3333, 0.4321], ["Ga", 0.6667, 0.6667, 0.4321], ["Ga", 0.8333, 1.0, 0.4321], ["Ga", 0.6667, 0.1667, 0.4321], ["Ga", 0.8333, 0.5, 0.4321], ["Ga", 0.0, 0.8333, 0.4321], ["Ga", 1.0, 0.3333, 0.4321], ["N", 0.0, 0.5, 0.4184], ["N", 0.1667, 0.8333, 0.4184], ["N", 0.0, 0.0, 0.4184], ["N", 0.1667, 0.3333, 0.4184], ["N", 0.3333, 0.6667, 0.4184], ["N", 0.3333, 0.1667, 0.4184], ["N", 0.5, 0.5, 0.4184], ["N", 0.6667, 0.8333, 0.4184], ["N", 0.5, 0.0, 0.4184], ["N", 0.6667, 0.3333, 0.4184], ["N", 0.8333, 0.6667, 0.4184], ["N", 0.8333, 0.1667, 0.4184], ["Ga", 0.0, 0.5, 0.3767], ["Ga", 0.1667, 0.8333, 0.3767], ["Ga", 0.0, 0.0, 0.3767], ["Ga", 0.1667, 0.3333, 0.3767], ["Ga", 0.3333, 0.6667, 0.3767], ["Ga", 0.3333, 0.1667, 0.3767], ["Ga", 0.5, 0.5, 0.3767], ["Ga", 0.6667, 0.8333, 0.3767], ["Ga", 0.5, 0.0, 0.3767], ["Ga", 0.6667, 0.3333, 0.3767], ["Ga", 0.8333, 0.6667, 0.3767], ["Ga", 0.8333, 0.1667, 0.3767], ["N", 0.1667, 0.6667, 0.363], ["N", 0.3333, 1.0, 0.363], ["N", 0.1667, 0.1667, 0.363], ["N", 0.3333, 0.5, 0.363], ["N", 0.5, 0.8333, 0.363], ["N", 0.5, 0.3333, 0.363], ["N", 0.6667, 0.6667, 0.363], ["N", 0.8333, 1.0, 0.363], ["N", 0.6667, 0.1667, 0.363], ["N", 0.8333, 0.5, 0.363], ["N", 0.0, 0.8333, 0.363], ["N", 1.0, 0.3333, 0.363], ["H", 0.3333, 1.0, 0.3413], ["H", 0.1667, 0.1667, 0.3413], ["H", 0.3333, 0.5, 0.3413], ["H", 0.5, 0.8333, 0.3413], ["H", 0.6667, 0.6667, 0.3413], ["H", 0.6667, 0.1667, 0.3413], ["H", 0.8333, 0.5, 0.3413], ["H", 0.0, 0.8333, 0.3413], ["H", 1.0, 0.3333, 0.3413], ["Ga", 1.0, 0.5043, 0.0002], ["Ga", 0.1557, 0.8276, 0.9996], ["Ga", 0.9979, 0.9952, 0.9982], ["Ga", 0.1629, 0.3323, 0.9996], ["Ga", 0.3288, 0.668, 0.9998], ["Ga", 0.3322, 0.1666, 0.0004], ["Ga", 0.4979, 0.4991, 0.998], ["Ga", 0.6635, 0.827, 0.0012], ["Ga", 0.5037, 0.9985, 0.0017], ["Ga", 0.6614, 0.3294, 0.0025], ["Ga", 0.8219, 0.6599, 0.9975], ["Ga", 0.8355, 0.1692, 0.0038], ["N", 0.1637, 0.6677, 0.0144], ["N", 0.3319, 0.9965, 0.0122], ["N", 0.1632, 0.1656, 0.0127], ["N", 0.3301, 0.4995, 0.0119], ["N", 0.4977, 0.8313, 0.0141], ["N", 0.4961, 0.3327, 0.0141], ["N", 0.6609, 0.6615, 0.0144], ["N", 0.8332, 0.9997, 0.0126], ["N", 0.6669, 0.1639, 0.0159], ["N", 0.8303, 0.4981, 0.0129], ["N", 0.989, 0.8276, 0.0137], ["N", 0.001, 0.3362, 0.0146], ["Ga", 0.1663, 0.6671, 0.0554], ["Ga", 0.3326, 0.9991, 0.0549], ["Ga", 0.1656, 0.1664, 0.0548], ["Ga", 0.3335, 0.5001, 0.0545], ["Ga", 0.4996, 0.8328, 0.0556], ["Ga", 0.4991, 0.3339, 0.0554], ["Ga", 0.6663, 0.6652, 0.0553], ["Ga", 0.8339, 0.9993, 0.0551], ["Ga", 0.6665, 0.1663, 0.0568], ["Ga", 0.8336, 0.501, 0.0549], ["Ga", 0.9976, 0.832, 0.0549], ["Ga", 0.0012, 0.3348, 0.0559], ["N", 0.0, 0.5, 0.069], ["N", 0.1667, 0.8333, 0.069], ["N", 0.0, 0.0, 0.069], ["N", 0.1667, 0.3333, 0.069], ["N", 0.3333, 0.6667, 0.069], ["N", 0.3333, 0.1667, 0.069], ["N", 0.5, 0.5, 0.069], ["N", 0.6667, 0.8333, 0.069], ["N", 0.5, 0.0, 0.069], ["N", 0.6667, 0.3333, 0.069], ["N", 0.8333, 0.6667, 0.069], ["N", 0.8333, 0.1667, 0.069], ["Ga", 0.0, 0.5, 0.1107], ["Ga", 0.1667, 0.8333, 0.1107], ["Ga", 0.0, 0.0, 0.1107], ["Ga", 0.1667, 0.3333, 0.1107], ["Ga", 0.3333, 0.6667, 0.1107], ["Ga", 0.3333, 0.1667, 0.1107], ["Ga", 0.5, 0.5, 0.1107], ["Ga", 0.6667, 0.8333, 0.1107], ["Ga", 0.5, 0.0, 0.1107], ["Ga", 0.6667, 0.3333, 0.1107], ["Ga", 0.8333, 0.6667, 0.1107], ["Ga", 0.8333, 0.1667, 0.1107], ["N", 0.1667, 0.6667, 0.1244], ["N", 0.3333, 1.0, 0.1244], ["N", 0.1667, 0.1667, 0.1244], ["N", 0.3333, 0.5, 0.1244], ["N", 0.5, 0.8333, 0.1244], ["N", 0.5, 0.3333, 0.1244], ["N", 0.6667, 0.6667, 0.1244], ["N", 0.8333, 1.0, 0.1244], ["N", 0.6667, 0.1667, 0.1244], ["N", 0.8333, 0.5, 0.1244], ["N", 0.0, 0.8333, 0.1244], ["N", 1.0, 0.3333, 0.1244], ["Ga", 0.1667, 0.6667, 0.1661], ["Ga", 0.3333, 1.0, 0.1661], ["Ga", 0.1667, 0.1667, 0.1661], ["Ga", 0.3333, 0.5, 0.1661], ["Ga", 0.5, 0.8333, 0.1661], ["Ga", 0.5, 0.3333, 0.1661], ["Ga", 0.6667, 0.6667, 0.1661], ["Ga", 0.8333, 1.0, 0.1661], ["Ga", 0.6667, 0.1667, 0.1661], ["Ga", 0.8333, 0.5, 0.1661], ["Ga", 0.0, 0.8333, 0.1661], ["Ga", 1.0, 0.3333, 0.1661], ["N", 0.0, 0.5, 0.1798], ["N", 0.1667, 0.8333, 0.1798], ["N", 0.0, 0.0, 0.1798], ["N", 0.1667, 0.3333, 0.1798], ["N", 0.3333, 0.6667, 0.1798], ["N", 0.3333, 0.1667, 0.1798], ["N", 0.5, 0.5, 0.1798], ["N", 0.6667, 0.8333, 0.1798], ["N", 0.5, 0.0, 0.1798], ["N", 0.6667, 0.3333, 0.1798], ["N", 0.8333, 0.6667, 0.1798], ["N", 0.8333, 0.1667, 0.1798], ["Ga", 0.0, 0.5, 0.2215], ["Ga", 0.1667, 0.8333, 0.2215], ["Ga", 0.0, 0.0, 0.2215], ["Ga", 0.1667, 0.3333, 0.2215], ["Ga", 0.3333, 0.6667, 0.2215], ["Ga", 0.3333, 0.1667, 0.2215], ["Ga", 0.5, 0.5, 0.2215], ["Ga", 0.6667, 0.8333, 0.2215], ["Ga", 0.5, 0.0, 0.2215], ["Ga", 0.6667, 0.3333, 0.2215], ["Ga", 0.8333, 0.6667, 0.2215], ["Ga", 0.8333, 0.1667, 0.2215], ["N", 0.1667, 0.6667, 0.2351], ["N", 0.3333, 1.0, 0.2351], ["N", 0.1667, 0.1667, 0.2351], ["N", 0.3333, 0.5, 0.2351], ["N", 0.5, 0.8333, 0.2351], ["N", 0.5, 0.3333, 0.2351], ["N", 0.6667, 0.6667, 0.2351], ["N", 0.8333, 1.0, 0.2351], ["N", 0.6667, 0.1667, 0.2351], ["N", 0.8333, 0.5, 0.2351], ["N", 0.0, 0.8333, 0.2351], ["N", 1.0, 0.3333, 0.2351], ["H", 0.3333, 1.0, 0.2569], ["H", 0.1667, 0.1667, 0.2569], ["H", 0.3333, 0.5, 0.2569], ["H", 0.5, 0.8333, 0.2569], ["H", 0.6667, 0.6667, 0.2569], ["H", 0.6667, 0.1667, 0.2569], ["H", 0.8333, 0.5, 0.2569], ["H", 0.0, 0.8333, 0.2569], ["H", 1.0, 0.3333, 0.2569], ["Si", 0.1806, 0.6578, 0.6474], ["O", 0.7702, 0.9879, 0.9206], ["Si", 0.9255, 0.5882, 0.854], ["O", 0.6175, 0.2919, 0.7684], ["Si", 0.7454, 0.5342, 0.7047], ["O", 0.3126, 0.753, 0.7309], ["O", 0.0221, 0.3047, 0.6988], ["Pr", 0.697, 0.7494, 0.7442], ["O", 0.6221, 0.0194, 0.9627], ["O", 0.2002, 0.3018, 0.8367], ["O", 0.9719, 0.0708, 0.8238], ["O", 0.186, 0.1002, 0.7746], ["Si", 0.6305, 0.5432, 0.9394], ["Si", 0.6934, 0.1809, 0.9506], ["Si", 0.9744, 0.7427, 0.7386], ["Si", 0.4048, 0.7028, 0.8412], ["Si", 0.5921, 0.275, 0.9066], ["O", 0.4056, 0.1372, 0.8049], ["Si", 0.6297, 0.4177, 0.8527], ["O", 0.3152, 0.6916, 0.9621], ["O", 0.0904, 0.7608, 0.7154], ["O", 0.4274, 0.1661, 0.9128], ["O", 0.0054, 0.9835, 0.9591], ["O", 0.1885, 0.2034, 0.6831], ["O", 0.1794, 0.9876, 0.9222], ["O", 0.2548, 0.9835, 0.6782], ["O", 0.521, 0.0124, 0.6373], ["O", 0.6812, 0.2008, 0.9171], ["O", 0.1521, 0.5251, 0.8787], ["O", 0.1614, 0.2705, 0.7372], ["O", 0.0948, 0.7978, 0.9627], ["O", 0.6107, 0.2912, 0.873], ["Si", 0.841, 0.9181, 0.8161], ["O", 0.8537, 0.2294, 0.9615], ["Si", 0.0102, 0.7754, 0.8011], ["O", 0.6794, 0.0771, 0.681], ["O", 0.474, 0.6657, 0.8683], ["O", 0.3225, 0.5678, 0.8207], ["Si", 0.6655, 0.0191, 0.6477], ["O", 0.5119, 0.4564, 0.8605], ["Pr", 0.4946, 0.6419, 0.6717], ["O", 0.8619, 0.738, 0.6367], ["O", 0.4977, 0.8353, 0.9224], ["Si", 0.1759, 0.3228, 0.702], ["O", 0.3119, 0.4713, 0.6985], ["O", 0.3117, 0.3718, 0.7852], ["O", 0.0139, 0.4967, 0.9612], ["O", 0.5148, 0.8401, 0.8234], ["O", 0.3408, 0.4249, 0.9016], ["O", 0.8539, 0.5351, 0.6826], ["Si", 0.4774, 0.5388, 0.8855], ["Si", 0.3491, 0.7969, 0.9366], ["O", 0.811, 0.1465, 0.635], ["Si", 0.2666, 0.0247, 0.788], ["O", 0.2379, 0.7486, 0.9112], ["O", 0.6534, 0.8696, 0.6405], ["O", 0.9001, 0.4369, 0.8647], ["Pr", 0.8798, 0.3519, 0.6665], ["Si", 0.0046, 0.3611, 0.9479], ["O", 0.6481, 0.7987, 0.963], ["O", 0.0328, 0.7361, 0.7696], ["O", 0.9312, 0.8573, 0.7313], ["O", 0.0799, 0.373, 0.7948], ["Si", 0.5963, 0.9489, 0.7981], ["Pr", 0.8188, 0.86, 0.8898], ["O", 0.0635, 0.5242, 0.7327], ["O", 0.1581, 0.3127, 0.6358], ["O", 0.6143, 0.8491, 0.7109], ["Si", 0.3308, 0.0605, 0.9377], ["O", 0.7721, 0.5679, 0.8592], ["Si", 0.5603, 0.373, 0.7473], ["O", 0.9896, 0.34, 0.9136], ["Si", 0.9998, 0.3865, 0.8795], ["Pr", 0.0207, 0.8482, 0.6711], ["O", 0.3725, 0.9491, 0.949], ["Si", 0.0549, 0.1776, 0.8497], ["Si", 0.2641, 0.2558, 0.7603], ["O", 0.0456, 0.5125, 0.6352], ["O", 0.964, 0.6401, 0.8212], ["Si", 0.2235, 0.4056, 0.8092], ["O", 0.1205, 0.3209, 0.9592], ["O", 0.3282, 0.1996, 0.6368], ["O", 0.054, 0.0368, 0.6385], ["O", 0.0553, 0.703, 0.8725], ["O", 0.506, 0.5204, 0.6375], ["O", 0.7401, 0.9413, 0.793], ["O", 0.7652, 0.6177, 0.9602], ["Si", 0.4047, 0.902, 0.746], ["O", 0.6229, 0.3734, 0.7146], ["O", 0.8313, 0.593, 0.7353], ["Si", 0.183, 0.1911, 0.6483], ["O", 0.7723, 0.1065, 0.7351], ["O", 0.9697, 0.2539, 0.861], ["O", 0.8924, 0.8237, 0.7983], ["O", 0.3262, 0.6724, 0.6364], ["O", 0.6736, 0.3091, 0.6407], ["O", 0.1602, 0.9071, 0.8105], ["Si", 0.1914, 0.6884, 0.8796], ["Si", 0.0382, 0.873, 0.9414], ["O", 0.4916, 0.4796, 0.9592], ["O", 0.3169, 0.1587, 0.9613], ["O", 0.155, 0.7828, 0.6366], ["O", 0.6351, 0.3566, 0.8216], ["O", 0.0613, 0.0966, 0.8782], ["O", 0.5058, 0.0143, 0.7219], ["O", 0.3073, 0.7599, 0.8552], ["O", 0.6277, 0.109, 0.8037], ["O", 0.3941, 0.2643, 0.743], ["O", 0.3154, 0.9578, 0.7628], ["Pr", 0.4581, 0.1506, 0.6732], ["O", 0.6234, 0.2579, 0.9662], ["Si", 0.5732, 0.2231, 0.8], ["Si", 0.6407, 0.9041, 0.9409], ["Si", 0.6514, 0.0095, 0.7138], ["O", 0.5851, 0.52, 0.7578], ["O", 0.1794, 0.6417, 0.6817], ["O", 0.5083, 0.8852, 0.7688], ["Si", 0.1615, 0.6609, 0.7155], ["Pr", 0.1869, 0.2206, 0.9194], ["O", 0.9288, 0.7849, 0.9176], ["Pr", 0.9677, 0.3103, 0.7509], ["O", 0.6422, 0.422, 0.9214], ["O", 0.6078, 0.6232, 0.91], ["O", 0.6763, 0.6311, 0.6992], ["O", 0.761, 0.8375, 0.8437]]}, "definitions": "The barrier for holes is the channel's valence edge less the insulator's, and that for electrons is the insulator's conduction edge less the channel's. By our own rule, the glass's valence edge passes over one filled level for every 20 anions, which in oxides usually puts it 0.2 to 0.7 eV under the highest, and with nitrogen can put it further. Its conduction edge passes over up to as many empty levels that are spread over fewer than ten atoms.", "run_times": ["r²SCAN and HSE06 on the channel's crystal in our DFT code (4 atoms): 11 s on 16 vCPUs (Intel Xeon).", "melt, quench and vibrations of the glass with PET-MAD, 6 runs (116 atoms): 1,604 to 2,336 s each on 4 vCPUs (AMD EPYC).", "r²SCAN relaxation of the glass in our DFT code, 6 runs (116 atoms): 221 to 1,203 s each on 16 vCPUs (Intel Xeon).", "levels of the glass in our DFT code, once with HSE06 and twice with dielectric-dependent PBE0, 6 runs (116 atoms): 194 to 666 s each on 16 vCPUs (AMD EPYC, Intel Xeon).", "melt and quench of the insulator on the channel with PET-MAD, 10 runs (293 atoms): 952 to 1,759 s each on 16 vCPUs (AMD EPYC, Intel Xeon).", "r²SCAN relaxation of the stack in our DFT code, 10 runs (383 atoms): 483 to 1,745 s each on 16 vCPUs (Intel Xeon)."]}